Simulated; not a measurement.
{"formula": "CaSc5Zn6", "space_group": "Immm", "property": "plasma frequency and Fermi velocity", "method": {"name": "r²SCAN", "program": "The DFT code and BoltzTraP2 26.3.1", "known_error": "In our tests on 28 metals, its plasma frequencies missed the measured ones by 13% in the median and were mostly too high, most of all in the magnets Fe and FeSn, at 1.7 and 2.6 times the measured."}, "notes": ["BoltzTraP2 interpolated the bands from 2800 irreducible k-points. The sums over the Fermi surface are at 300 K, without spin–orbit coupling. The plasma frequency is Drude's, unscreened. All electrons are taken to have one mean free path λ, which isn't calculated. Correlations that make electrons heavier are left out."], "structure": {"cell": {"a": 4.791, "b": 6.714, "c": 14.331}, "sites": [["Ca", "2a", 0, 0, 0], ["Sc", "2d", 0.5, 0, 0.5], ["Sc", "4i", 0, 0, 0.3294], ["Sc", "4j", 0.5, 0, 0.1604], ["Zn", "4h", 0, 0.2195, 0.5], ["Zn", "8l", 0, 0.2657, 0.1728]], "relaxed_in": "r²SCAN", "starting_structure": "a calculated one from the Alexandria database"}, "values": {"plasma_frequency_eV": 3.65, "rms_fermi_velocity_1e5_m_per_s": 3.92, "resistivity_times_mean_free_path_1e-16_ohm_m2": 15.4, "lowest_plasma_frequency_eV": 2.73, "highest_plasma_frequency_eV": 4.03, "resistivity_times_mean_free_path_along_best_axis_1e-16_ohm_m2": 12.8, "resistivity_times_mean_free_path_along_worst_axis_1e-16_ohm_m2": 24.0}, "ground_state": {"method": "r²SCAN", "program": "dft", "energy_above_hull_meV_per_atom": 25, "magnetic_order": "none"}, "notes_on_the_results": {"notes": ["The plasma frequency is 4.03 eV along c, 4.03 along a and 2.73 along b, with a root mean square of 3.65. On their own k-mesh, these sums have 0.63 states per eV and atom at the Fermi level.", "The resistivity times λ is 12.8 × 10⁻¹⁶ Ω m² along a, 13.4 along c and 24.0 along b, with a harmonic mean of 15.4."]}, "run_times": {"this_property": ["r²SCAN single point with band energies, 10 runs (12 atoms, 192 k-points): from 9 s (bands at 65 k-points) to 48 s (bands at 1,400 k-points) on 16 vCPUs (AMD EPYC), summing to 4.6 min.", "BoltzTraP2, band interpolation and Boltzmann transport, 5 runs (12 atoms, 8 bands): from 4 s (65 irreducible k-points) to 56 s (2,800 irreducible k-points) on 4 vCPUs (AMD EPYC), summing to 79 s.", "Together these used 79 vCPU-minutes."]}}